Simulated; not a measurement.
{"formula": "Ba4Nb3O12", "space_group": "P6_3mc", "property": "surface energy and work function", "of": {"face": "(1 0 -1 0)", "terminations": ["half a plane of O, with Ba3Nb2O3 at 0.82 Å, 4 O at 1.65 Å, Ba3Nb2O3 at 2.48 Å, 6 O at 3.31 Å and Ba2Nb2O2 at 4.17 Å beneath it as cut", "half a plane of O, with Ba2Nb2O2 at 0.84 Å, 6 O at 1.70 Å and Ba3Nb2O3 at 2.53 Å beneath it as cut"]}, "method": {"name": "r²SCAN on a slab", "program": "dft", "known_error": "In our r²SCAN tests on four faces of Fe and Ni, work functions were 0.25 to 1.0 eV too low, and Fe's mean surface energy matched measurement; other magnets' are untested."}, "notes": ["The slab was started in the crystal's magnetic order, and no other was tried at the face.", "The surface stress is rough: in our test on one face of a metal, it went from 0.8 to 1.9 N/m with the mesh and the thickness.", "The cut leaves half of one plane on each side, and a face that ends in a whole plane can have very different values.", "The cut breaks 25.0 Ba–O (2.72 to 3.34 Å) and 5.4 Nb–O (1.85 to 2.23 Å) bonds per nm², for the two new faces together.", "The slab's two sides differ, so its energy and stress are their means, and any pair of numbers is in the order of the terminations.", "The slab is bare and stoichiometric. A learned potential (PET-OMat) chose its cut and starting positions, from which r²SCAN relaxed it, with its middle held. A reconstruction may have been missed, and no other thickness was tried.", "The remaining notes are on the crystal's structure and ground state.", "r²SCAN can give a metal moments that are too large, or that the real one lacks, and can choose the wrong order."], "caution": "Some of these results are doubtful; see the notes after them.", "values": {"mean_surface_energy_J_per_m2": 0.79, "work_function_eV": [5.84, 6.12], "mean_tensile_surface_stress_averaged_over_directions_N_per_m": 0.0, "outer_atoms_move_out_from_slab_middle_A": [{"O": {"least": -0.01, "greatest": 0.74}}, {"O": {"least": -0.05, "greatest": 0.53}}]}, "structure": {"cell": {"a": 5.837, "c": 19.18}, "sites": [["Ba", "2a", 0, 0, 0], ["Ba", "2b", "1/3", "2/3", 0.137], ["Ba", "2b", "1/3", "2/3", 0.362], ["Ba", "2b", "1/3", "2/3", 0.7364], ["Nb", "2a", 0, 0, 0.295], ["Nb", "2b", "1/3", "2/3", 0.5569], ["Nb", "2b", "1/3", "2/3", 0.9284], ["O", "6c", 0.1632, 0.8368, 0.2509], ["O", "6c", 0.1701, 0.8299, 0.8689], ["O", "6c", 0.1765, 0.8235, 0.6073], ["O", "6c", 0.4974, 0.5026, 0.9859]], "relaxed_in": "r²SCAN", "starting_structure": "a calculated one from the Materials Project", "slab": {"atoms": 114, "thickness_A": 15.2, "surface_cell": {"a": 5.84, "b": 19.18, "gamma": 90.0}}}, "ground_state": {"method": "r²SCAN", "program": "dft", "energy_above_hull_meV_per_atom": 84, "magnetic_order": "ferromagnetic", "kind_of_order_is_decided_in_this_method": false}, "notes_on_the_results": {"notes": ["Relaxing moves O atoms by up to 2.7 Å, so the values are of a face that has rearranged, and may no longer end as it was cut.", "Another cut of this face gives 0.72 J/m², as the mean of its two sides.", "The remaining notes are on the crystal's structure and ground state.", "The magnetic order is undecided, since a rougher run with opposed spins, which are slight within the atomic spheres, ended near or below parallel spins and wasn't followed up.", "The ground state's Fermi level lies about 0.2 eV below a gap of about 3.3 eV, with 2 holes between them for every 38 atoms. The crystal's carriers and moments are those of holes in its anions' p bands. A functional without exact exchange spreads such holes too far, and so can a hybrid on the same symmetric structure. A real crystal would probably trap them, on single anions or in bonds between two, and not be a magnetic metal."]}, "run_times": {"this_property": ["The learned potential PET-OMat, first guess at the structure, which DFT may not use (38 atoms): 10 s on 4 vCPUs (AMD EPYC).", "The learned potential PET-OMat, screening and relaxations of candidate slabs, 6 runs: from 9 s (at most 96 atoms) to 16 min (at most 176 atoms, 8 faces) on 16 vCPUs, summing to 32 min.", "r²SCAN relaxation in a fixed cell (38 atoms, 49 k-points, spin-polarised, cell with vacuum, 5 steps): 6 s on one H100 GPU.", "r²SCAN single point, 2 runs (38 atoms, spin-polarised): 4.8 min (400 k-points) and 6.3 min (100 k-points, cell with vacuum) on 4 vCPUs (Intel Xeon).", "r²SCAN relaxation in a fixed cell, 4 runs (114 atoms, 14 k-points, spin-polarised, cell with vacuum): from 18 min (10 steps) to 43 min (24 steps) on 16 vCPUs (AMD EPYC), summing to 1.8 h.", "r²SCAN single point, 3 runs (114 atoms, 30 k-points, spin-polarised, cell with vacuum): 9.7 to 13 min each on 32 vCPUs (AMD EPYC), summing to 33 min.", "r²SCAN single point, 3 runs (spin-polarised): from 4.8 min (38 atoms, 390 k-points) to 15 min (114 atoms, 30 k-points, cell with vacuum) on 16 vCPUs (AMD EPYC), summing to 27 min.", "Together these used 63 vCPU-hours and 6 s of an H100.", "These runs were for 5 cuts of its faces together."]}}